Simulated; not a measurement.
{"formula": "Na2Ti2As2O", "space_group": "I4/mmm", "property": "sound speeds, the Debye temperature, and rough estimates of the thermal conductivity", "method": {"name": "Christoffel's equation for sound, starting from the crystal as relaxed in PBE+D3", "program": "dft", "run_in": "PBE+D3", "by_quantity": ["Debye temperature, longitudinal speed of sound, transverse speed of sound: PBE+D3, from the elastic constants"], "in_general": "The elastic constants, from strained cells in the ground state's own method, give the speeds and the Debye temperature. Cahill's model gives the conductivity of a glass, and Slack's formula a rough one for the crystal, with no scattering calculated and the anharmonicity guessed from Poisson's ratio. In our test on 51 measured crystals, with r²SCAN's elastic constants, Slack's was typically off by a factor of 2.6, either way. The ground state's own program gives the stresses. Our own scripts fit the elastic constants to them, and apply the published formulas.", "caveats": ["The ground state's runs didn't search the filling of the open d or f shell, so a state of lower energy, perhaps with a gap, may have been missed."]}, "values": {"longitudinal_sound_speed_of_a_polycrystal_in_km/s": 5.5, "shear_sound_speed_of_a_polycrystal_in_km/s": 3.12, "Debye_mean_of_the_sound_speeds_in_km/s": 3.37, "highest_sound_speed_in_any_direction_in_km/s": 6.71, "lowest_sound_speed_in_any_direction_in_km/s": 2.45, "acoustic_impedance_of_a_polycrystal_in_MRayl": 23.2, "Debye_temperature_from_the_elastic_constants_in_K": 388, "least_lattice_thermal_conductivity_at_300_K_by_Cahill's_model_in_W/(m_K)": 0.87, "lattice_thermal_conductivity_at_300_K_by_Slack's_formula_in_W/(m_K)": null}, "structure": {"cell": {"a": 4.027, "c": 14.962}, "sites": [["Na", "4e", 0, 0, 0.1824], ["Ti", "4c", 0, 0.5, 0], ["As", "4e", 0, 0, 0.3795], ["O", "2a", 0, 0, 0]], "relaxed_in": "PBE+D3", "starting_structure": "a calculated one from the Materials Project"}, "notes_on_the_results": {"notes": ["Sound, from the elastic constants by the DFT code's PBE+D3: in a polycrystal 5.50 km/s lengthwise and 3.12 in shear, from a bulk modulus of 73.0 GPa, a shear modulus of 40.9 GPa and a density of 4.21 g/cm³. Its acoustic impedance is 23.2 MRayl.", "The three waves' speeds in km/s are 6.45, 3.94 and 2.45 along a; 4.82, 2.45 and 2.45 along c. Over all directions they range from 2.45 to 6.71.", "Debye temperature: 388 K, from a mean speed of 3.37 km/s, which is over the single crystal's directions and weights the slowest waves most.", "Cahill's model gives 0.87 W/(m K) at 300 K for the conductivity that its lattice would have as a glass, which is roughly the least that it could have.", "In PBE+D3 it is a metal, whose electrons carry and scatter heat, so Slack's estimate is left out."]}, "run_times": {"this_calculation": ["PBE+D3 relaxation in a fixed cell for the elastic constants, 9 runs (14 atoms, 1,183 k-points, spin-polarised): from 4.2 min (4 steps) to 19 min (6 steps) on 16 vCPUs, summing to 67 min."]}}